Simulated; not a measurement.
{"step": "RuO(Me-amd)* → Ru(Me-amd)* + O*", "abbreviations": {"Me-amd": "N,N'-dimethylacetamidinate, C4H9N2"}, "face": "Ru(10-11)", "about": "Part of a network of reactions for the thermal atomic layer deposition of Ru on itself. The slab was cut from the crystal at rev-vdW-DF2's lattice (a = 2.711, c = 4.276 Å), and is 6.5 Å thick, with its lowest 50% of atoms held. In rev-vdW-DF2 its surface energy is 10% above that of the lowest face that was tried, (0001). In rev-vdW-DF2's tests of this slab with Cl, CO and an adatom, a finer k-mesh than the energies' moved an energy of adsorption by up to 0.02 eV (1.0%), a wider cell (where the site was the same) by 0.008 eV (0.4%), and more held layers by 0.09 eV (4.8%), where the percentages are of those energies' mean size.", "method": "Plane-wave PAW DFT in our DFT code. rev-vdW-DF2 made the structures and vibrations, from starts that learned potentials proposed, and r²SCAN+rVV10, optB88-vdW and RPBE are single points on those structures. optB88-vdW is close kin to rev-vdW-DF2, so their agreement shows little, and RPBE has no dispersion, so it binds large fragments too weakly. A star marks what is adsorbed. Each fragment is alone in its cell on a clean face, where a film that grows is crowded and rough. Energies are electronic, with no zero-point energy unless they say so. The slab is Ru56, with its lowest 28 atoms held, in a cell of 0.93 nm² by 25 Å, with a dipole correction. Its k-mesh is 2×2 shifted for structures and 3×3 for energies, which are extrapolated from a Gaussian smearing of 0.2 eV. Each energy had a search for lower electronic states. rev-vdW-DF2's also tested for a magnet, and the other methods have spin only where it found one. Wavenumbers are with the slab held still, so by the reduced mass the stretch of a bond to one of its atoms is too low, by up to about half where that atom is much the lighter. Reactants and products are each at their lowest found, and apart, from runs that aren't among those timed here. Atoms count as bonded within 1.22 times the sum of their covalent radii plus 0.1 Å, and hollows of different stacking aren't told apart.", "search": "The learned potential PET-MAD began 18 scans and 40 guesses with the bonds half made, and refined the lowest, which it also tried at 24 other places. Another learned potential climbed from 32 copies of the lowest tops. DFT tried 4 of the lowest paths, and a lower one may exist. Moves between sites and conformers are taken to be faster than the step. One calculator jumped between all these structures, which is the likely cause of any warning on its trajectory's energy.", "known_errors": ["Against 15 barriers of small molecules on Ru, Rh, Ir and NiAl, derived from measurements (three are those of functionals that match molecular beams, one of them RPBE), the mean absolute error was 0.41 eV (46% of the mean size) in rev-vdW-DF2, 0.50 (55%) in r²SCAN+rVV10, 0.35 (39%) in optB88-vdW and 0.16 (18%) in RPBE. On average rev-vdW-DF2 put the 7 from the gas 0.56 eV (77%) too low, the 5 splittings on the surface 0.29 eV (31%) too low and the 3 recombinations 0.28 eV (22%) too high. In rev-vdW-DF2, 29 differences between them of over 0.2 eV (0.87 on average) were 58% off, and 86% had the right sign. So rev-vdW-DF2 missed our pass mark (0.2 eV and 25%, with differences under 50% off and 85% right in sign). RPBE met it. Trends between faces are barely tested. No measured case had a halogen, a precursor or a large ligand, or was on Mo or a silicide.", "In all 26 whole reactions that were checked against tabulated enthalpies (of metal halides, carbonyls and RuO₄), all four methods put the way from the gaseous precursor to the film too far uphill, by a mean 1.6 to 1.9 eV a molecule (47% to 57% of the mean size). Their spread doesn't show this error, and how it's shared among the steps is unknown.", "A random 162 steps were searched again on PET-MAD alone, about three times as hard and from another seed. In rev-vdW-DF2 its top was over 0.1 eV lower (about 14% of a typical barrier) in 24, and that much higher in 11. Only 10 of the lower ones were converged saddles that lead to the products, and those were at most 0.5 eV lower.", "As a test of the program alone, VASP made r²SCAN+rVV10 single points on the same structures for 1099 steps of smaller fragments without spin. Its barriers differed from our DFT code's by a mean 0.004 eV (0.6% of their mean size), and by at most 0.03."], "outcome": "The top is a saddle that was converged on DFT's forces, with a negative curvature along its mode. DFT relaxations from its two sides gave the structures before and after it. Those could stop at 0.05 eV/Å, so either may be a shelf and no true minimum.", "top_above_the_reactants_eV": {"rev-vdW-DF2": 0.33, "r²SCAN+rVV10": 0.35, "optB88-vdW": 0.33, "RPBE": 0.31, "range": "0.04 eV, 12% of their mean size (0.02 eV without RPBE)"}, "reaction_energy_eV": {"rev-vdW-DF2": 0.04, "r²SCAN+rVV10": 0.03, "optB88-vdW": 0.04, "RPBE": -0.04, "range": "0.08 eV, of values near zero (0.01 eV without RPBE)", "signs": "differ, but only by RPBE's"}, "rates": {"about": "By transition-state theory, at kT/h over the highest in free energy of the top and the two sides, with no tunnelling, diffusion or count of equivalent paths. Where two fragments meet, a constant is per site, and is to be multiplied by both coverages. The adsorbate's atoms vibrate harmonically on a rigid slab, with imaginary modes and those under 50 cm⁻¹ raised to that, which understates the entropy of what is loosely bound.", "°C": [200, 300, 400], "forward": {"rev-vdW-DF2_zero_point_change_to_the_top_eV": -0.02, "rev-vdW-DF2_prefactor_over_the_top_at_300_°C_per_s": "7.7e+12", "log10_rate_constant_per_s": {"rev-vdW-DF2": [9.5, 10.1, 10.6], "r²SCAN+rVV10": [9.4, 10.0, 10.5], "optB88-vdW": [9.6, 10.2, 10.6], "RPBE": [9.7, 10.3, 10.7], "range": [0.3, 0.3, 0.2], "range_without_RPBE": [0.2, 0.2, 0.1]}}, "backward": {"rev-vdW-DF2_zero_point_change_to_the_top_eV": -0.01, "rev-vdW-DF2_prefactor_over_the_top_at_300_°C_per_s": "2.3e+12", "log10_rate_constant_per_s": {"rev-vdW-DF2": [9.4, 9.9, 10.3], "r²SCAN+rVV10": [9.0, 9.6, 10.0], "optB88-vdW": [9.4, 9.9, 10.3], "RPBE": [8.7, 9.4, 9.8], "range": [0.7, 0.5, 0.5], "range_without_RPBE": [0.4, 0.3, 0.3]}}}, "in_rev-vdW-DF2": {"apart": {"RuO(Me-amd)*": "Ru to 4 Ru; N to 2 Ru; C to 1 Ru; N to 1 Ru; O to 2 Ru", "Ru(Me-amd)*": "Ru to 4 Ru; N to 1 Ru; C to 1 Ru; N to 2 Ru", "O*": "O to 3 Ru"}, "along_the_path": {"before": {"eV_against_the_top_on_the_structures_mesh": -0.34, "parting_Ru1–O17_Å": 2.0, "bonded": "Ru to 4 Ru; N to 1 Ru; C to 1 Ru; N to 2 Ru; O to 2 Ru"}, "top": {"eV_against_the_top_on_the_structures_mesh": 0.0, "parting_Ru1–O17_Å": 2.62, "bonded": "Ru to 4 Ru; N to 1 Ru; C to 1 Ru; N to 2 Ru; O to 3 Ru"}, "after": {"eV_against_the_top_on_the_structures_mesh": -0.03, "parting_Ru1–O17_Å": 2.95, "bonded": "Ru to 4 Ru; N to 1 Ru; C to 1 Ru; N to 2 Ru; O to 3 Ru"}}, "at_the_top": {"bonds_to_the_slab_Å": {"Ru1–Ru(s)": [2.52, 2.53, 2.56, 2.57], "N6–Ru(s)": [2.09], "C7–Ru(s)": [2.14], "N12–Ru(s)": [2.04, 2.19], "O17–Ru(s)": [2.01, 2.03, 2.22]}, "own_bonds_Å": {"Ru1–N6": 2.08, "C2–N6": 1.48, "N6–C7": 1.5, "C7–C8": 1.52, "C7–N12": 1.46, "N12–C13": 1.47}, "bader_charge_e": -1.34, "bader_charges_e": {"Ru1": 0.28, "C2": 0.3, "N6": -0.93, "C7": 0.44, "C8": 0.01, "N12": -0.96, "C13": 0.31, "O17": -0.9}, "work_function_eV": {"clean": 5.2, "with_it": 3.93}, "d_band_centre_of_the_bonded_atoms_when_clean_eV": -1.38, "largest_move_of_a_slab_atom_Å": 0.16, "wavenumbers_cm-1": "132i 109 119 125 147 162 186 193 221 226 266 270 300 325 331 343 370 421 513 519 568 651 708 807 991 997 1032 1049 1063 1069 1099 1117 1166 1340 1370 1380 1396 1409 1417 1421 1435 1442 2875 2899 2910 2945 2968 2974 2992 3003 3026", "structure_Å": "Ru1 0.00 0.00 1.56; C2 -2.02 -1.51 3.11; H3 -1.11 -2.13 3.11; H4 -2.88 -2.19 3.02; H5 -2.08 -0.97 4.07; N6 -1.96 -0.57 1.98; C7 -3.16 0.31 1.75; C8 -4.28 0.13 2.77; H9 -4.70 -0.88 2.73; H10 -5.08 0.85 2.54; H11 -3.93 0.33 3.80; N12 -2.76 1.70 1.55; C13 -2.46 2.49 2.75; H14 -3.38 2.67 3.34; H15 -1.72 1.95 3.39; H16 -2.03 3.46 2.47; O17 2.32 1.20 1.33; Ru(s) 1.09 -1.41 -0.24; Ru(s) 1.13 1.40 -0.28; Ru(s) -1.51 -1.43 0.13; Ru(s) -1.41 1.49 0.03; Ru(s) -3.72 -0.02 -0.29; Ru(s) -3.71 2.67 -0.18; Ru(s) 3.34 0.02 0.03; Ru(s) 3.34 2.70 0.04"}}, "run_times": ["a search for a fragment's poses with the learned potential PET-MAD (73 atoms): 535 s on 16 vCPUs (AMD EPYC).", "a search for a step's saddles with the learned potential PET-MAD (73 atoms): 1,053 s on 16 vCPUs (AMD EPYC).", "rev-vdW-DF2 search for a saddle and its ends in our DFT code, with the learned potential PET-MAD choosing the steps, 2 runs (73 atoms): 918 to 1,475 s each on 16 vCPUs (Intel Xeon).", "rev-vdW-DF2 relaxation of a slab in our DFT code (56 atoms): 27 s on 16 vCPUs (AMD EPYC).", "rev-vdW-DF2 single point on a slab in our DFT code, with a search for lower electronic states, 3 runs (56 to 73 atoms): 19 to 386 s each on 16 vCPUs (AMD EPYC).", "r²SCAN+rVV10 single point on a slab in our DFT code, with a search for lower electronic states, 2 runs (56 to 73 atoms): 107 to 462 s each on 16 vCPUs (AMD EPYC, Intel Xeon).", "optB88-vdW single point on a slab in our DFT code, with a search for lower electronic states, 2 runs (56 to 73 atoms): 68 to 99 s each on 16 vCPUs (Intel Xeon).", "RPBE single point on a slab in our DFT code, with a search for lower electronic states, 2 runs (56 to 73 atoms): 29 to 44 s each on 16 vCPUs (AMD EPYC).", "searches for saddles and their ends with a learned potential, and not DFT (73 atoms): 40 s on one shared H100.", "rev-vdW-DF2 force constants of an adsorbate by finite differences in our DFT code, 3 runs (73 atoms): 426 to 565 s each on 16 vCPUs (AMD EPYC, Intel Xeon)."]}